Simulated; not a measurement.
{"material": "amorphous AlGaO₃ on GaAs", "family": "amorphous insulators on silicon, germanium and other cubic channels", "design": {"channel": "GaAs", "host": "Al", "guest": "Ga", "share": 0.5, "nitrogen": 0}, "what": "one periodic stack of amorphous AlGaO₃ and GaAs(001), with two interfaces", "formula": "Al31Ga79As40O105", "method": "A stack is periodic, with two abrupt interfaces on GaAs(001), and has no native oxide, interlayer, hydrogen or fixed charge. Both of the channel's faces end in Ga. The insulator has just enough extra anions to take the electrons of the faces' cut bonds. The insulator was melted and quenched between the faces by the learned potential PET-MAD, with every mass set to 25 u, under restraints that keep the channel whole, its back bonds free of anions, the anions apart and the film unpolarised. Then r²SCAN relaxed it for up to about eight steps at one k-point, with the channel's inner planes held, and lined up the two sides by the potentials at their atoms. The insulator's edges are medians over 6 cells of the glass alone, which PET-MAD quenched and r²SCAN relaxed. They are from PBE0 with 1/ε∞ of exact exchange, in one snapshot of PET-MAD's zero-point and 300 K vibrations. The channel's edges are HSE06's at r²SCAN's lattice, with the valence edge raised as spin–orbit coupling raises r²SCAN's. The code is our DFT code, but for the channel's lattice and spin–orbit shift and the glass's ε∞, which are VASP's.", "check_against_measurements": {"summary": "This method failed its check, against internal photoemission from one group on 12 channels and photoemission from seven groups on silicon. Between channels, a change in the insulator's conduction edge over the channel's valence edge was 0.68 eV off (root mean square), where 0.5 was allowed and predicting no change gives 0.70. A change of insulator was 0.69 eV off for electrons, against 0.64, and 0.87 for holes, against 0.92. Without silica, both were about twice as far off as predicting no change. Against internal photoemission, the conduction edges of insulators other than silica lay 0.5 eV too low on silicon, on average, and 0.5 eV too high on germanium. Barriers for holes were 0.7 eV too high on average, and Al₂O₃'s and HfO₂'s on silicon 0.9 to 2.3 eV too high. Nine of the alloy channels weren't compared, SiGe among them. The channel's gap, which the barrier for electrons subtracts, is unchecked, as are the density, the permittivity and the bonds.", "properties": {}}, "caveats": ["The potential feels no long-range field, and it sets where the ions near the interface end up, and so the interface's dipole. Melting eight pairs again in r²SCAN moved their mean barriers by up to 0.7 eV, and the standard errors leave that out.", "A stack has a gap if r²SCAN gives it over 0.3 eV at its one k-point. The others are averaged in, and the mean is unsound if they are the majority.", "By our own rule, a cell is partly crystallised if its cations' strongest Bragg peak is over half a perfect crystal's. Glassy ones have 0.15 to 0.4 of it, and some lie between.", "The hybrid's gaps of these glasses can miss those of real films by about 2 eV either way. Silica's is 9.9 eV against a measured 8.9 (Afanas'ev and Stesmans, 2000)."], "against_photoemission": "This very pair wasn't compared. In the check's Al₂O₃ on GaAs, the insulator's conduction edge over the channel's valence edge is 0.12 eV below one group's measured value, and the barrier for holes is 1.19 eV above what follows from that group's gap of the insulator. In the check's AlLaO₃ on GaAs, the insulator's conduction edge over the channel's valence edge is 0.48 eV above one group's measured value, and the barrier for holes is 0.13 eV below what follows from that group's gap of the insulator. This design may miss by another amount.", "this_stack": {"electron_barrier_ev": 0.735, "hole_barrier_ev": 3.861, "r2scan_gap_at_one_k_point_ev": 1.506}, "mean_of_all_stacks": {"electron_barrier_ev": 0.803, "hole_barrier_ev": 3.793, "percent_with_a_gap": 90.0}, "partly_crystallised": false, "strongest_bragg_peak_of_the_cations": 0.154, "mean_atom_of_the_channel_faces": {"bonds_to_insulator_anions": 2.125, "bonds_to_insulator_cations": 0.125, "bonds_along_the_face": 0.0, "share_with_under_four_bonds": 0.0}, "largest_force_left_ev_angstrom": 0.044, "quench_ps": 14.4, "structure_from_learned_potential": {"lattice_angstrom": [[11.336, 0.0, 0.0], [0.0, 11.336, 0.0], [0.0, 0.0, 31.83]], "sites_fractional": [["Ga", 0.0306, 0.0211, 0.4459], ["Ga", 0.2397, 0.2481, 0.4318], ["Ga", 0.9475, 0.5, 0.451], ["Ga", 0.3007, 0.8011, 0.4507], ["Ga", 0.5053, 0.0551, 0.4726], ["Ga", 0.7494, 0.2619, 0.4428], ["Ga", 0.5229, 0.5195, 0.4476], ["Ga", 0.7094, 0.7393, 0.4406], ["As", 0.1086, 0.3948, 0.4028], ["As", 0.3952, 0.1303, 0.403], ["As", 0.1372, 0.8765, 0.4034], ["As", 0.3821, 0.6371, 0.4064], ["As", 0.6281, 0.3865, 0.3986], ["As", 0.8771, 0.1231, 0.4032], ["As", 0.6057, 0.8942, 0.4048], ["As", 0.8609, 0.6308, 0.3996], ["Ga", 0.9988, 0.2525, 0.3578], ["Ga", 0.26, 0.0051, 0.358], ["Ga", 0.0043, 0.7528, 0.3577], ["Ga", 0.2487, 0.5073, 0.3593], ["Ga", 0.5043, 0.2551, 0.356], ["Ga", 0.7479, 0.9965, 0.359], ["Ga", 0.5044, 0.7585, 0.3576], ["Ga", 0.7517, 0.5017, 0.3535], ["As", 0.125, 0.125, 0.3116], ["As", 0.375, 0.375, 0.3116], ["As", 0.125, 0.625, 0.3116], ["As", 0.375, 0.875, 0.3116], ["As", 0.625, 0.125, 0.3116], ["As", 0.875, 0.375, 0.3116], ["As", 0.625, 0.625, 0.3116], ["As", 0.875, 0.875, 0.3116], ["Ga", 0.0, 0.0, 0.2671], ["Ga", 0.25, 0.25, 0.2671], ["Ga", 0.0, 0.5, 0.2671], ["Ga", 0.25, 0.75, 0.2671], ["Ga", 0.5, 0.0, 0.2671], ["Ga", 0.75, 0.25, 0.2671], ["Ga", 0.5, 0.5, 0.2671], ["Ga", 0.75, 0.75, 0.2671], ["As", 0.125, 0.375, 0.2226], ["As", 0.375, 0.125, 0.2226], ["As", 0.125, 0.875, 0.2226], ["As", 0.375, 0.625, 0.2226], ["As", 0.625, 0.375, 0.2226], ["As", 0.875, 0.125, 0.2226], ["As", 0.625, 0.875, 0.2226], ["As", 0.875, 0.625, 0.2226], ["Ga", 0.0, 0.25, 0.1781], ["Ga", 0.25, 0.0, 0.1781], ["Ga", 0.0, 0.75, 0.1781], ["Ga", 0.25, 0.5, 0.1781], ["Ga", 0.5, 0.25, 0.1781], ["Ga", 0.75, 0.0, 0.1781], ["Ga", 0.5, 0.75, 0.1781], ["Ga", 0.75, 0.5, 0.1781], ["As", 0.125, 0.125, 0.1336], ["As", 0.375, 0.375, 0.1336], ["As", 0.125, 0.625, 0.1336], ["As", 0.375, 0.875, 0.1336], ["As", 0.625, 0.125, 0.1336], ["As", 0.875, 0.375, 0.1336], ["As", 0.625, 0.625, 0.1336], ["As", 0.875, 0.875, 0.1336], ["Ga", 0.0027, 0.0008, 0.0916], ["Ga", 0.2587, 0.2485, 0.0857], ["Ga", 0.9957, 0.5007, 0.0883], ["Ga", 0.2517, 0.7507, 0.0892], ["Ga", 0.501, 0.9946, 0.0876], ["Ga", 0.7536, 0.2504, 0.0884], ["Ga", 0.4994, 0.4932, 0.0867], ["Ga", 0.7461, 0.7492, 0.0905], ["As", 0.1243, 0.3801, 0.042], ["As", 0.3863, 0.1147, 0.04], ["As", 0.1255, 0.8802, 0.0486], ["As", 0.3712, 0.6234, 0.0416], ["As", 0.6303, 0.3668, 0.0415], ["As", 0.89, 0.1278, 0.0456], ["As", 0.6256, 0.8615, 0.0411], ["As", 0.862, 0.625, 0.0461], ["Ga", 0.0387, 0.224, 0.9986], ["Ga", 0.2476, 0.9918, 0.9983], ["Ga", 0.9781, 0.7723, 0.0098], ["Ga", 0.1961, 0.5501, 0.0011], ["Ga", 0.5496, 0.2038, 0.9977], ["Ga", 0.7753, 0.9848, 0.0074], ["Ga", 0.5262, 0.7071, 0.9956], ["Ga", 0.7509, 0.4971, 0.9964], ["Ga", 0.6251, 0.2973, 0.5923], ["Ga", 0.9481, 0.7814, 0.5007], ["O", 0.6793, 0.3524, 0.813], ["Ga", 0.9453, 0.3816, 0.9215], ["O", 0.5129, 0.2534, 0.6684], ["O", 0.0794, 0.8018, 0.7258], ["Al", 0.662, 0.7786, 0.6165], ["Ga", 0.8894, 0.3118, 0.5266], ["O", 0.5742, 0.9425, 0.9223], ["Al", 0.9159, 0.5811, 0.5483], ["O", 0.1461, 0.1102, 0.9799], ["O", 0.116, 0.1772, 0.8599], ["O", 0.9218, 0.4702, 0.6714], ["O", 0.3833, 0.9533, 0.5725], ["O", 0.336, 0.5393, 0.7312], ["O", 0.9901, 0.1861, 0.5174], ["O", 0.0894, 0.125, 0.759], ["O", 0.975, 0.617, 0.494], ["Ga", 0.3216, 0.643, 0.9189], ["Al", 0.9379, 0.8481, 0.7018], ["Ga", 0.1406, 0.6769, 0.6248], ["Ga", 0.5804, 0.5703, 0.9129], ["Al", 0.6031, 0.9405, 0.7793], ["Al", 0.7419, 0.057, 0.8461], ["Al", 0.4027, 0.6237, 0.6884], ["Al", 0.8837, 0.9539, 0.7924], ["Al", 0.1544, 0.2023, 0.5114], ["O", 0.7898, 0.5422, 0.8466], ["Al", 0.1211, 0.444, 0.5731], ["Al", 0.5695, 0.6835, 0.818], ["O", 0.5685, 0.6147, 0.7016], ["O", 0.2422, 0.7246, 0.7947], ["O", 0.7428, 0.915, 0.8115], ["O", 0.6822, 0.0979, 0.9774], ["Ga", 0.6915, 0.1205, 0.5336], ["O", 0.598, 0.9836, 0.5149], ["O", 0.9478, 0.7368, 0.9043], ["O", 0.183, 0.0593, 0.5352], ["Al", 0.6071, 0.2486, 0.7113], ["Ga", 0.7212, 0.8859, 0.5288], ["O", 0.1804, 0.2986, 0.5564], ["O", 0.6799, 0.3943, 0.6319], ["Al", 0.5643, 0.2844, 0.9017], ["O", 0.5045, 0.8246, 0.8043], ["O", 0.7522, 0.267, 0.553], ["O", 0.3619, 0.1425, 0.8103], ["Ga", 0.5489, 0.2318, 0.8116], ["Ga", 0.4166, 0.4856, 0.5874], ["O", 0.9778, 0.4319, 0.547], ["Ga", 0.7115, 0.4731, 0.7753], ["Ga", 0.8598, 0.093, 0.7022], ["O", 0.8558, 0.3702, 0.4718], ["Al", 0.6332, 0.6283, 0.5332], ["O", 0.4671, 0.5672, 0.8136], ["Al", 0.8385, 0.3872, 0.709], ["O", 0.3724, 0.9385, 0.4745], ["Al", 0.4014, 0.1182, 0.7578], ["O", 0.8765, 0.3112, 0.8739], ["O", 0.0127, 0.9297, 0.4961], ["O", 0.7114, 0.137, 0.71], ["O", 0.4755, 0.3141, 0.8559], ["O", 0.2826, 0.8874, 0.9588], ["O", 0.0153, 0.3558, 0.8021], ["O", 0.7213, 0.6369, 0.6369], ["O", 0.8726, 0.9569, 0.7383], ["O", 0.3773, 0.7792, 0.7003], ["O", 0.2168, 0.9629, 0.8323], ["Al", 0.2337, 0.9002, 0.9061], ["O", 0.4475, 0.5346, 0.6419], ["O", 0.3101, 0.1685, 0.717], ["Ga", 0.3118, 0.5753, 0.7877], ["Al", 0.2576, 0.1085, 0.849], ["O", 0.365, 0.8436, 0.8727], ["Al", 0.9982, 0.4943, 0.7838], ["O", 0.9943, 0.6332, 0.8131], ["O", 0.0071, 0.5225, 0.9006], ["O", 0.269, 0.2981, 0.4866], ["O", 0.9854, 0.7411, 0.6467], ["O", 0.262, 0.7734, 0.5112], ["Al", 0.7548, 0.3988, 0.8597], ["O", 0.0341, 0.9182, 0.5891], ["O", 0.0174, 0.8731, 0.7989], ["O", 0.4246, 0.5272, 0.8972], ["O", 0.8647, 0.4769, 0.7543], ["O", 0.6353, 0.5948, 0.9683], ["Al", 0.1681, 0.2282, 0.6065], ["O", 0.6851, 0.3889, 0.7212], ["O", 0.7849, 0.8633, 0.625], ["Ga", 0.132, 0.987, 0.7827], ["O", 0.9165, 0.2562, 0.6961], ["Ga", 0.391, 0.1547, 0.6653], ["O", 0.4581, 0.7154, 0.9416], ["Al", 0.0821, 0.6425, 0.9265], ["O", 0.9054, 0.7441, 0.5561], ["O", 0.7937, 0.8114, 0.4837], ["O", 0.1923, 0.7335, 0.9022], ["O", 0.614, 0.0818, 0.8129], ["O", 0.3186, 0.1712, 0.6129], ["O", 0.1235, 0.1817, 0.6664], ["O", 0.6488, 0.7692, 0.5601], ["Ga", 0.2309, 0.8555, 0.708], ["Ga", 0.3357, 0.8541, 0.8131], ["O", 0.8337, 0.7189, 0.7093], ["O", 0.431, 0.1562, 0.5167], ["O", 0.955, 0.9851, 0.6712], ["O", 0.6534, 0.1727, 0.4775], ["O", 0.6629, 0.1669, 0.8862], ["O", 0.6156, 0.6383, 0.4761], ["Ga", 0.507, 0.8234, 0.8984], ["O", 0.2679, 0.5212, 0.5657], ["Ga", 0.6108, 0.5204, 0.6548], ["Ga", 0.9983, 0.0389, 0.548], ["Ga", 0.1212, 0.1213, 0.9194], ["O", 0.271, 0.9383, 0.7562], ["O", 0.4995, 0.2514, 0.9477], ["Ga", 0.9809, 0.2316, 0.8333], ["O", 0.8818, 0.0966, 0.8207], ["O", 0.5896, 0.1385, 0.5844], ["O", 0.1027, 0.5743, 0.7523], ["O", 0.2802, 0.7475, 0.6018], ["Al", 0.4043, 0.454, 0.8487], ["O", 0.0722, 0.9603, 0.9116], ["O", 0.6277, 0.8465, 0.7298], ["Ga", 0.8716, 0.6238, 0.6617], ["O", 0.4808, 0.6105, 0.5546], ["O", 0.206, 0.9176, 0.6549], ["Ga", 0.0803, 0.0175, 0.6361], ["O", 0.6485, 0.4194, 0.9004], ["O", 0.672, 0.6346, 0.7778], ["O", 0.0301, 0.2538, 0.9405], ["O", 0.4821, 0.4244, 0.489], ["Al", 0.0352, 0.3316, 0.6679], ["O", 0.2169, 0.5411, 0.9443], ["O", 0.1372, 0.1392, 0.4576], ["O", 0.8021, 0.9929, 0.8972], ["O", 0.0556, 0.5895, 0.5869], ["O", 0.1351, 0.3657, 0.7114], ["O", 0.7616, 0.5527, 0.5453], ["Ga", 0.432, 0.1112, 0.5732], ["O", 0.0445, 0.135, 0.5974], ["Al", 0.503, 0.8938, 0.6975], ["O", 0.5106, 0.2386, 0.756], ["Al", 0.6807, 0.7042, 0.7269], ["Al", 0.4081, 0.3128, 0.5126], ["O", 0.852, 0.4119, 0.9659], ["O", 0.2735, 0.0671, 0.902], ["O", 0.1162, 0.3739, 0.6242], ["Al", 0.084, 0.7265, 0.7788], ["O", 0.8183, 0.0117, 0.545], ["O", 0.4918, 0.9991, 0.7437], ["Ga", 0.2856, 0.9411, 0.5246], ["Ga", 0.918, 0.6219, 0.8639], ["Al", 0.674, 0.0521, 0.9248], ["O", 0.5296, 0.8152, 0.6427], ["O", 0.2169, 0.6074, 0.6696], ["Ga", 0.9247, 0.896, 0.9178], ["Al", 0.1613, 0.2067, 0.7201], ["O", 0.4703, 0.3447, 0.5681], ["O", 0.2692, 0.4612, 0.8241], ["O", 0.0698, 0.661, 0.982], ["Ga", 0.3235, 0.6742, 0.5511], ["O", 0.8839, 0.8828, 0.9763], ["Ga", 0.367, 0.8798, 0.6249], ["Al", 0.1889, 0.5127, 0.7123], ["O", 0.5983, 0.6977, 0.8734], ["O", 0.4275, 0.9963, 0.6631], ["Al", 0.9175, 0.8279, 0.6025]]}, "structure_after_r2scan": {"lattice_angstrom": [[11.336, 0.0, 0.0], [0.0, 11.336, 0.0], [0.0, 0.0, 31.83]], "sites_fractional": [["Ga", 0.0295, 0.0174, 0.4447], ["Ga", 0.2367, 0.2471, 0.4309], ["Ga", 0.9482, 0.4956, 0.4499], ["Ga", 0.299, 0.7967, 0.4493], ["Ga", 0.5045, 0.0504, 0.4704], ["Ga", 0.7484, 0.2577, 0.4415], ["Ga", 0.5222, 0.5149, 0.4463], ["Ga", 0.7079, 0.7342, 0.4393], ["As", 0.1074, 0.3937, 0.4021], ["As", 0.393, 0.1305, 0.4028], ["As", 0.1372, 0.8734, 0.4027], ["As", 0.3809, 0.634, 0.4057], ["As", 0.628, 0.3837, 0.398], ["As", 0.8761, 0.1204, 0.4026], ["As", 0.6057, 0.891, 0.4043], ["As", 0.8608, 0.6285, 0.3991], ["Ga", 0.9975, 0.2507, 0.3575], ["Ga", 0.2593, 0.0045, 0.3578], ["Ga", 0.0031, 0.7515, 0.3574], ["Ga", 0.2486, 0.5063, 0.3588], ["Ga", 0.5034, 0.2539, 0.3555], ["Ga", 0.7467, 0.9951, 0.3585], ["Ga", 0.503, 0.7566, 0.3572], ["Ga", 0.7508, 0.5004, 0.3531], ["As", 0.125, 0.125, 0.3116], ["As", 0.375, 0.375, 0.3116], ["As", 0.125, 0.625, 0.3116], ["As", 0.375, 0.875, 0.3116], ["As", 0.625, 0.125, 0.3116], ["As", 0.875, 0.375, 0.3116], ["As", 0.625, 0.625, 0.3116], ["As", 0.875, 0.875, 0.3116], ["Ga", 0.0, 0.0, 0.2671], ["Ga", 0.25, 0.25, 0.2671], ["Ga", 0.0, 0.5, 0.2671], ["Ga", 0.25, 0.75, 0.2671], ["Ga", 0.5, 0.0, 0.2671], ["Ga", 0.75, 0.25, 0.2671], ["Ga", 0.5, 0.5, 0.2671], ["Ga", 0.75, 0.75, 0.2671], ["As", 0.125, 0.375, 0.2226], ["As", 0.375, 0.125, 0.2226], ["As", 0.125, 0.875, 0.2226], ["As", 0.375, 0.625, 0.2226], ["As", 0.625, 0.375, 0.2226], ["As", 0.875, 0.125, 0.2226], ["As", 0.625, 0.875, 0.2226], ["As", 0.875, 0.625, 0.2226], ["Ga", 0.0, 0.25, 0.1781], ["Ga", 0.25, 0.0, 0.1781], ["Ga", 0.0, 0.75, 0.1781], ["Ga", 0.25, 0.5, 0.1781], ["Ga", 0.5, 0.25, 0.1781], ["Ga", 0.75, 0.0, 0.1781], ["Ga", 0.5, 0.75, 0.1781], ["Ga", 0.75, 0.5, 0.1781], ["As", 0.125, 0.125, 0.1336], ["As", 0.375, 0.375, 0.1336], ["As", 0.125, 0.625, 0.1336], ["As", 0.375, 0.875, 0.1336], ["As", 0.625, 0.125, 0.1336], ["As", 0.875, 0.375, 0.1336], ["As", 0.625, 0.625, 0.1336], ["As", 0.875, 0.875, 0.1336], ["Ga", 0.0024, 0.0008, 0.0913], ["Ga", 0.2585, 0.2482, 0.086], ["Ga", 0.9954, 0.5003, 0.0885], ["Ga", 0.2516, 0.7504, 0.0891], ["Ga", 0.5005, 0.9947, 0.0875], ["Ga", 0.7532, 0.2505, 0.0884], ["Ga", 0.4992, 0.4927, 0.0867], ["Ga", 0.7453, 0.7494, 0.0902], ["As", 0.1221, 0.3777, 0.0418], ["As", 0.3844, 0.1146, 0.0397], ["As", 0.1242, 0.8787, 0.048], ["As", 0.368, 0.6208, 0.041], ["As", 0.6287, 0.3656, 0.041], ["As", 0.8882, 0.1268, 0.045], ["As", 0.6223, 0.8595, 0.0405], ["As", 0.8602, 0.6229, 0.0458], ["Ga", 0.0374, 0.2208, 0.9982], ["Ga", 0.2462, 0.9903, 0.9982], ["Ga", 0.9749, 0.7712, 0.0095], ["Ga", 0.1907, 0.5478, 0.0009], ["Ga", 0.5474, 0.2021, 0.9973], ["Ga", 0.7721, 0.9833, 0.0075], ["Ga", 0.522, 0.7046, 0.995], ["Ga", 0.7475, 0.4971, 0.9961], ["Ga", 0.6236, 0.2922, 0.5901], ["Ga", 0.9456, 0.7768, 0.4995], ["O", 0.6764, 0.3487, 0.812], ["Ga", 0.9418, 0.3786, 0.9206], ["O", 0.5104, 0.2451, 0.6678], ["O", 0.072, 0.7931, 0.7241], ["Al", 0.6564, 0.7726, 0.6151], ["Ga", 0.8876, 0.3067, 0.5246], ["O", 0.5707, 0.9364, 0.9217], ["Al", 0.9142, 0.5759, 0.5465], ["O", 0.1438, 0.1076, 0.9789], ["O", 0.1072, 0.1711, 0.859], ["O", 0.9164, 0.4655, 0.6704], ["O", 0.3805, 0.9491, 0.5712], ["O", 0.3311, 0.534, 0.73], ["O", 0.9875, 0.18, 0.5157], ["O", 0.0811, 0.1169, 0.7559], ["O", 0.9744, 0.6137, 0.4927], ["Ga", 0.316, 0.6356, 0.9191], ["Al", 0.9313, 0.8417, 0.7005], ["Ga", 0.1363, 0.6718, 0.6234], ["Ga", 0.5739, 0.5669, 0.9126], ["Al", 0.5953, 0.9356, 0.7782], ["Al", 0.7351, 0.0505, 0.8452], ["Al", 0.3981, 0.6177, 0.6871], ["Al", 0.8767, 0.9481, 0.7913], ["Al", 0.1521, 0.1965, 0.5101], ["O", 0.7858, 0.5385, 0.8446], ["Al", 0.1181, 0.4378, 0.5715], ["Al", 0.5629, 0.6795, 0.8171], ["O", 0.563, 0.6096, 0.7004], ["O", 0.2359, 0.7186, 0.7938], ["O", 0.7357, 0.9095, 0.8102], ["O", 0.6786, 0.095, 0.9766], ["Ga", 0.6894, 0.1144, 0.532], ["O", 0.5955, 0.9783, 0.5134], ["O", 0.9441, 0.7338, 0.9031], ["O", 0.1802, 0.0526, 0.5332], ["Al", 0.6035, 0.2446, 0.7109], ["Ga", 0.7179, 0.8798, 0.5272], ["O", 0.1767, 0.292, 0.5555], ["O", 0.6751, 0.389, 0.6301], ["Al", 0.5587, 0.2803, 0.901], ["O", 0.4972, 0.8196, 0.8028], ["O", 0.7508, 0.2616, 0.5514], ["O", 0.3513, 0.1384, 0.8086], ["Ga", 0.5474, 0.2286, 0.8107], ["Ga", 0.4134, 0.4797, 0.5859], ["O", 0.9773, 0.427, 0.5442], ["Ga", 0.7076, 0.4708, 0.7747], ["Ga", 0.8576, 0.0881, 0.702], ["O", 0.8555, 0.3656, 0.4699], ["Al", 0.6312, 0.6222, 0.5317], ["O", 0.4617, 0.5619, 0.8127], ["Al", 0.8343, 0.3824, 0.7083], ["O", 0.3701, 0.9345, 0.4726], ["Al", 0.3964, 0.1165, 0.757], ["O", 0.8717, 0.3088, 0.8727], ["O", 0.0099, 0.9249, 0.4947], ["O", 0.7102, 0.135, 0.7111], ["O", 0.4712, 0.3094, 0.8546], ["O", 0.283, 0.8869, 0.9583], ["O", 0.0093, 0.3479, 0.7999], ["O", 0.7152, 0.6305, 0.6355], ["O", 0.8656, 0.9496, 0.7371], ["O", 0.3717, 0.7725, 0.699], ["O", 0.2086, 0.9587, 0.8299], ["Al", 0.2295, 0.8963, 0.9065], ["O", 0.4426, 0.5286, 0.6406], ["O", 0.3055, 0.1639, 0.7157], ["Ga", 0.3062, 0.5696, 0.7866], ["Al", 0.2486, 0.103, 0.8475], ["O", 0.3587, 0.8435, 0.8714], ["Al", 0.994, 0.4885, 0.7831], ["O", 0.9898, 0.6274, 0.8121], ["O", 0.0038, 0.5193, 0.8991], ["O", 0.2653, 0.2949, 0.4859], ["O", 0.9793, 0.7349, 0.6451], ["O", 0.2616, 0.7682, 0.5097], ["Al", 0.7499, 0.3965, 0.859], ["O", 0.0291, 0.9114, 0.5878], ["O", 0.0104, 0.8669, 0.7969], ["O", 0.4186, 0.5212, 0.8965], ["O", 0.8604, 0.4723, 0.7535], ["O", 0.6302, 0.593, 0.9676], ["Al", 0.1641, 0.2221, 0.6055], ["O", 0.6805, 0.386, 0.72], ["O", 0.7797, 0.8564, 0.6239], ["Ga", 0.1253, 0.9803, 0.7802], ["O", 0.9117, 0.252, 0.6943], ["Ga", 0.3872, 0.1485, 0.6641], ["O", 0.4521, 0.7097, 0.9407], ["Al", 0.0775, 0.6387, 0.9261], ["O", 0.9023, 0.7383, 0.5549], ["O", 0.7919, 0.8074, 0.4822], ["O", 0.1893, 0.7299, 0.9025], ["O", 0.6078, 0.0769, 0.8117], ["O", 0.3156, 0.1671, 0.6117], ["O", 0.1186, 0.1765, 0.6647], ["O", 0.6454, 0.7629, 0.5587], ["Ga", 0.2236, 0.8461, 0.706], ["Ga", 0.3281, 0.8495, 0.8121], ["O", 0.8262, 0.7139, 0.7075], ["O", 0.4279, 0.1509, 0.5152], ["O", 0.9505, 0.9793, 0.6702], ["O", 0.6524, 0.1677, 0.4762], ["O", 0.6562, 0.1615, 0.8851], ["O", 0.6139, 0.6336, 0.4747], ["Ga", 0.4992, 0.8193, 0.8979], ["O", 0.2646, 0.5147, 0.5639], ["Ga", 0.6057, 0.5136, 0.654], ["Ga", 0.9958, 0.0324, 0.5462], ["Ga", 0.1163, 0.1173, 0.919], ["O", 0.2622, 0.9286, 0.754], ["O", 0.4951, 0.2502, 0.9474], ["Ga", 0.9732, 0.2265, 0.8325], ["O", 0.8743, 0.0912, 0.8193], ["O", 0.5867, 0.1338, 0.5827], ["O", 0.0982, 0.5674, 0.7512], ["O", 0.2763, 0.7415, 0.6002], ["Al", 0.3985, 0.4487, 0.8478], ["O", 0.0678, 0.9559, 0.9114], ["O", 0.62, 0.8418, 0.7286], ["Ga", 0.8656, 0.6184, 0.6601], ["O", 0.4778, 0.6043, 0.5531], ["O", 0.2002, 0.9099, 0.6533], ["Ga", 0.0751, 0.0104, 0.6346], ["O", 0.6417, 0.4162, 0.8988], ["O", 0.6652, 0.6311, 0.7766], ["O", 0.0246, 0.2504, 0.9399], ["O", 0.4801, 0.4176, 0.487], ["Al", 0.0301, 0.3273, 0.6664], ["O", 0.2104, 0.5348, 0.9438], ["O", 0.1356, 0.136, 0.4559], ["O", 0.7965, 0.9885, 0.896], ["O", 0.0526, 0.5833, 0.5856], ["O", 0.1312, 0.3601, 0.7096], ["O", 0.7602, 0.5468, 0.5434], ["Ga", 0.4291, 0.1071, 0.5718], ["O", 0.0417, 0.1276, 0.5958], ["Al", 0.4949, 0.8884, 0.6966], ["O", 0.5062, 0.2357, 0.7554], ["Al", 0.674, 0.7001, 0.7255], ["Al", 0.4053, 0.3073, 0.5111], ["O", 0.8441, 0.4161, 0.9626], ["O", 0.2671, 0.0628, 0.9003], ["O", 0.1102, 0.3679, 0.6225], ["Al", 0.0781, 0.7204, 0.7776], ["O", 0.8156, 0.0053, 0.5437], ["O", 0.4843, 0.9956, 0.7427], ["Ga", 0.2848, 0.9361, 0.5228], ["Ga", 0.9136, 0.6184, 0.8631], ["Al", 0.6691, 0.0477, 0.9243], ["O", 0.5236, 0.8088, 0.6411], ["O", 0.2118, 0.6018, 0.6682], ["Ga", 0.9196, 0.8925, 0.9175], ["Al", 0.1563, 0.2011, 0.7184], ["O", 0.4683, 0.3393, 0.5664], ["O", 0.2642, 0.4545, 0.8226], ["O", 0.0662, 0.6593, 0.9814], ["Ga", 0.3206, 0.6677, 0.5496], ["O", 0.88, 0.8813, 0.9757], ["Ga", 0.3641, 0.8733, 0.6231], ["Al", 0.1842, 0.5071, 0.7109], ["O", 0.5904, 0.6931, 0.8724], ["O", 0.4215, 0.9898, 0.6618], ["Al", 0.912, 0.8222, 0.6011]]}, "definitions": "The barrier for holes is the channel's valence edge less the insulator's, and that for electrons is the insulator's conduction edge less the channel's. By our own rule, the glass's valence edge passes over one filled level for every 20 anions, which in oxides usually puts it 0.2 to 0.7 eV under the highest, and with nitrogen can put it further. Its conduction edge passes over up to as many empty levels that are spread over fewer than ten atoms.", "run_times": ["r²SCAN and HSE06 on the channel's crystal in our DFT code (8 atoms): 46 s on 16 vCPUs (Intel Xeon).", "melt, quench and vibrations of the glass with PET-MAD, 6 runs (125 atoms): 2,563 to 3,198 s each on 4 vCPUs (AMD EPYC).", "r²SCAN relaxation of the glass in our DFT code, 6 runs (125 atoms): 83 to 258 s each on 16 vCPUs (AMD EPYC).", "levels of the glass in our DFT code, once with HSE06 and twice with dielectric-dependent PBE0, 6 runs (125 atoms): 264 to 330 s each on 16 vCPUs (AMD EPYC).", "melt and quench of the insulator on the channel with PET-MAD, 10 runs (255 atoms): 643 to 1,716 s each on 16 vCPUs (AMD EPYC, Intel Xeon).", "r²SCAN relaxation of the stack in our DFT code, 10 runs (255 atoms): 198 to 668 s each on 16 vCPUs (AMD EPYC, Intel Xeon)."]}